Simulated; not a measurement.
{"formula": "Fe4B6O12S", "space_group": "Cm", "property": "magnetic ordering temperature, exchange couplings and magnons", "method": {"name": "r²SCAN+U (U = 2.5 eV on Fe) fit to collinear orders' energies, with a classical Monte Carlo", "program": "The DFT code and UppASD 6.0.2", "known_error": "On oxides and fluorides with a U it was mostly too low, and came within a quarter of the measured ordering temperature for 7 of 9 in our first test but only 1 of 11 in a second, where it gave 0.1 to 2 times the measured one, and it was far too high for a ferromagnetic iodide."}, "notes": ["These values belong to the calculated collinear order, which may well not be the real one, and another order would have others.", "The couplings are from the energies of collinear orders, with the relaxed crystal held. 14 runs were made, in cells of up to 46 atoms. The k-meshes have 24 to 48 points.", "The model leaves out anisotropy, which can hold a collinear order against a small gain.", "The Curie–Weiss temperature is much rougher than an ordering temperature, and can have the wrong sign where couplings compete.", "A coupling's neighbours are the number of such pairs that an atom of its first site has, on average.", "With the same couplings, quantum spins S would have mean-field and Curie–Weiss temperatures (S + 1)/S times as large as these classical ones.", "With a U the couplings and magnons may still be too strong. Classical spins order too low, which can hide that in the temperature.", "An element's sites are numbered as they come in the structure.", "The remaining notes are on the crystal's structure and ground state.", "In our tests on oxides, the gap in r²SCAN with a U missed measured ones by 0.5 eV on average, and was about as often too wide as too narrow.", "r²SCAN+U can choose the wrong magnetic order, or give one to a crystal that really has none.", "With a U, an order of the d orbitals can distort a crystal far more than it really does."], "caution": "The crystal's structure or ground state is in some doubt; see the notes after the results.", "structure": {"cell": {"a": 7.711, "b": 10.853, "c": 6.677, "beta": 124.85}, "sites": [["Fe", "2a", 0, 0, 0], ["Fe", "2a", 0.3439, 0, 0.6909], ["Fe", "4b", 0.0194, 0.3253, 0.3426], ["B", "4b", 0.2242, 0.3742, 0.0982], ["B", "4b", 0.3497, 0.2492, 0.8458], ["B", "4b", 0.4743, 0.3739, 0.5949], ["O", "2a", 0.0579, 0, 0.6282], ["O", "2a", 0.7781, 0, 0.0664], ["O", "4b", 0.1413, 0.2106, 0.6323], ["O", "4b", 0.2823, 0.3507, 0.3482], ["O", "4b", 0.3475, 0.2871, 0.0564], ["O", "4b", 0.4188, 0.3559, 0.7705], ["O", "4b", 0.494, 0.1417, 0.9264], ["S", "2a", 0.3467, 0, 0.3446]], "relaxed_in": "r²SCAN+U (U = 2.5 eV on Fe)", "starting_structure": "a guess, made by putting other elements into another crystal's structure, and relaxing or resizing it with learned potentials"}, "values": {"curie_temperature_K": null, "mean_field_temperature_K": null, "curie_weiss_temperature_K": -102, "model_keeps_the_order": false, "magnon_bandwidth_meV": null, "mean_spins_with_what_they_induce_μB": {"Fe1": 4.0, "Fe2": 4.0, "Fe3": 4.0}, "chief_couplings": [{"pair": "Fe1–Fe2", "distance_Å": 3.79, "neighbours": 1, "spins": "opposed", "J_meV": -15.5}, {"pair": "Fe1–Fe2", "distance_Å": 4.19, "neighbours": 1, "spins": "opposed", "J_meV": -0.9}, {"pair": "Fe3–Fe3", "distance_Å": 3.79, "neighbours": 1, "spins": "opposed", "J_meV": -5.8}, {"pair": "Fe1–Fe3", "distance_Å": 3.79, "neighbours": 2, "spins": "half opposed", "J_meV": -9.4}, {"pair": "Fe1–Fe3", "distance_Å": 4.16, "neighbours": 2, "spins": "half opposed", "J_meV": -0.19}, {"pair": "Fe2–Fe3", "distance_Å": 3.8, "neighbours": 2, "spins": "half opposed", "J_meV": -6.0}, {"pair": "Fe2–Fe3", "distance_Å": 4.18, "neighbours": 2, "spins": "half opposed", "J_meV": 0.11}]}, "ground_state": {"method": "r²SCAN+U", "program": "dft", "energy_above_hull_meV_per_atom": 0, "magnetic_order": "ferrimagnetic"}, "notes_on_the_results": {"notes": ["They are fitted to E = −Σ J e·e over pairs of unit vectors, so a positive J favours parallel spins. There are 8 couplings, out to 4.2 Å, which take in those of longer bonds. Of the couplings, 1 is too small to tell from none, and taken as none. The fit has no separate term for one bond within that reach, at 4.20 Å, so its coupling is either missing or taken in by others. The fit misses the energies by 0.06 meV per spin, where those energies span 19 meV per spin.", "All of one atom's couplings add up to: Fe1 +16.3, Fe2 +16.3, Fe3 +5.80 meV. In such a sum each counts as positive where it favours this order. In the model, parallel spins lie 19 meV per spin above this order, with the structure held.", "Cooled in UppASD, the model ends in a spiral or canted state, 0.40 meV per spin below this order. That gain is 6.7% of the cooled state's energy. In that state the Fe1–Fe3 pairs at 3.79 Å that are parallel in this order have a mean cosine of −0.28, and the Fe2–Fe3 pairs at 3.80 Å that are opposed in this order have a mean cosine of +0.27.", "In a classical Monte Carlo (UppASD) the cooled state orders at 2.5 K, against 67 K in mean field. Since that state isn't the collinear order that was calculated, neither of its temperatures is given as a value.", "The remaining notes are on the crystal's structure and ground state.", "The crystal's structure is within 0.1 Å of space group I-43m.", "The crystal's relaxation began in space group I-43m with 23 atoms in the primitive cell, and didn't keep that symmetry.", "The lowest calculated mixture of competing phases rests on the fitted energy of Fe, with which that metal's compounds are usually off by 0.1 eV for each of its atoms, and seldom by over 0.3. Alloys and other metal-rich compounds of Fe are left out in r²SCAN+U, and one of them might lower the mixture.", "Its opposed Fe moments are equal, as in an antiferromagnet, and it counts as ferrimagnetic only because no symmetry relates their sites."]}, "run_times": {"this_property": ["r²SCAN+U single point, 14 runs (spin-polarised): from 17 s (23 atoms, 48 k-points) to 39 s (46 atoms, 3×3×3 k-mesh) on 16 vCPUs, summing to 6.4 min.", "UppASD, classical Heisenberg Monte Carlo temperature scan with the model's ground state (4 spins and 11 couplings per cell, supercells of some thousands of spins): 23 s on 16 vCPUs (AMD EPYC).", "Together these used 1.8 vCPU-hours."]}}